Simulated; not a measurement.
{"formula": "YTiAs2", "space_group": "R-3m", "property": "magnetic ground state among collinear orders", "method": {"name": "r²SCAN", "program": "dft", "known_error": "On metals with no moment on V to Ni or in an f shell in our tests, it told rightly whether a magnet has a net moment or is an antiferromagnet in 4 of 7, gave moments to 7 of 18 that have no magnetic order, and made weak magnets' moments several times too large. Its competing phases and elements may have used any of our builds. Put on one zero, their energies agreed within 0.13 meV per atom in nine of ten, but about one magnetic run in fifty ended in another state."}, "notes": ["The moments are spins alone, and a site's is that within a sphere whose radius is about 0.4 of its atom's shortest bond."], "caution": "Some of these results are doubtful; see the notes after them.", "structure": {"cell": {"a": 3.879, "c": 19.056}, "sites": [["Y", "3a", 0, 0, 0], ["Ti", "3b", 0, 0, 0.5], ["As", "6c", 0, 0, 0.2405]], "relaxed_in": "r²SCAN", "starting_structure": "a calculated one from the Alexandria database"}, "values": {"magnetic_order": "antiferromagnetic", "kind_of_order_is_decided_in_this_method": false, "net_moment_μB_per_formula_unit": 0.0, "site_moments_μB": {"Ti": [0.46, -0.46]}, "list_of_orders": [{"order": "parallel spins", "energy_meV_per_magnetic_atom": 0}, {"order": "the ground state's order (spins opposed in none of the Ti–Ti pairs at 3.87 Å, none at 6.71 Å and all at 6.75 Å)", "energy_meV_per_magnetic_atom": 4.8}, {"order": "no moments", "energy_meV_per_magnetic_atom": 10.1}, {"order": "spins opposed in 2/3 of the Ti–Ti pairs at 3.87 Å, 1/3 at 6.71 Å and 1/3 at 6.75 Å (0.2 μB on Ti)", "energy_meV_per_magnetic_atom": 26}]}, "ground_state": {"method": "r²SCAN", "program": "dft", "energy_above_hull_meV_per_atom": 94}, "notes_on_the_results": {"notes": ["By their coarse meshes of k-points, the list's energies can be several meV off.", "The magnetic order is undecided, since the lowest states are too close to rank with confidence. One of them has a net moment of 0.5 μB per formula unit, and the values are for another. Spins are parallel out to 6.72 Å, and opposed in all of the Ti–Ti pairs at 6.74 Å and in half at 7.77 Å. The spins form alternating (001) layers, 6.4 Å apart. DFT often gives a metal weak moments that the real one lacks, so this one's may not be real.", "This is the lowest state found from eight collinear starts. The list's distances and energies, per Ti, are from rougher runs with fewer k-points, on the structure relaxed from parallel spins. With the two compared states relaxed and with the full k-points, this state lies 3.8 meV per Ti below parallel spins."]}}